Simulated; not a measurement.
{"formula": "BiCu3Co4O12", "space_group": "Im-3", "property": "orbital make-up of the electronic states", "method": {"name": "r²SCAN+U (U = 3 eV on Cu and 2.3 eV on Co), with Löwdin's projections of the states", "program": "our DFT code", "known_error": "In our tests on eleven compounds of Cr to Ni, VASP's U, which acts on other orbitals than our DFT code's, gave the d states 1 to 9 points more of the valence edge, in one made the lowest empty state another band's, and moved the d states' centre up by up to 0.4 eV and the anion's p down by up to 0.6 in the five where those were compared, while another choice of orbitals often changes a share by 10 to 60% of itself."}, "notes": ["Our DFT code projects the states on free atoms' orbitals, made orthogonal by Löwdin's method, and our own script averages over energy, so counts and shares are approximate.", "A shell's centre is the mean energy of the middle 80% of its filled states, over all its element's atoms, and its marks are the means around their 10% and 90% points. Its count includes its share of the bonds, so a formally empty shell has one too.", "What a shell has below the lowest energy that is counted, as in the 2s bands of N, O and F, is left out, so its count can be short.", "Energies are from the valence-band top, and states are counted down to −12 eV, or −17 for Bi 6s. A shell may have gaps between its marks, so its centre is a mean and needn't be a level. Weight in a distant band can pull a mark far out, and the centre too.", "The U lowers the filled states of the shell that it acts on and raises the empty ones, so these figures depend on its size.", "The shares of the highest filled and the lowest empty state are means over any states that are degenerate with them. Those within 0.3 eV can differ, since a flatter band nearby can outweigh that state.", "The rest of the states lies in shells that aren't named, such as most elements' outer s, or in no orbital, as between the atoms. Most metals' empty p shells aren't projected on, so their neighbours' counts and shares take in part of that weight.", "These states are calculated without spin–orbit coupling, which would split Bi 6p.", "The remaining notes are on the crystal's structure and ground state.", "r²SCAN+U puts Cu's and Ag's filled d levels too high, so such a compound's gap is typically 0.8 to 1.5 eV too narrow, and can close."], "caution": "The crystal's structure or ground state is in some doubt; see the notes after the results.", "structure": {"cell": {"a": 7.158}, "sites": [["Bi", "2a", 0, 0, 0], ["Cu", "6b", 0, 0.5, 0.5], ["Co", "8c", 0.25, 0.25, 0.25], ["O", "24g", 0, 0.1757, 0.3095]], "relaxed_in": "r²SCAN+U (U = 3 eV on Cu and 2.3 eV on Co)", "starting_structure": "a calculated one from the Alexandria database"}, "values": {"filled_shells": {"Bi 6s": {"electrons_per_atom": 1.9, "centre_eV": -8.02, "lower_mark_eV": -10.1, "upper_mark_eV": -0.8}, "Bi 6p": {"electrons_per_atom": 1.2, "centre_eV": -4.21, "lower_mark_eV": -6.7, "upper_mark_eV": -1.3}, "Cu 3d": {"electrons_per_atom": 9.1, "centre_eV": -4.22, "lower_mark_eV": -6.2, "upper_mark_eV": -2.3}, "Co 3d": {"electrons_per_atom": 7.1, "centre_eV": -2.98, "lower_mark_eV": -5.7, "upper_mark_eV": -0.9}, "O 2p": {"electrons_per_atom": 5.0, "centre_eV": -3.57, "lower_mark_eV": -6.4, "upper_mark_eV": -0.7}}, "shares_within_0.3_eV_of_the_valence_band_top_percent": {"O 2p": 64, "Co 3d": 21, "Bi 6s": 9, "Cu 3d": 4, "the rest": 2}, "shares_within_0.3_eV_of_the_conduction_band_bottom_percent": {"O 2p": 37, "Cu 3d": 31, "Co 3d": 23, "the rest": 8}, "shares_of_the_highest_filled_state_percent": {"O 2p": 64, "Co 3d": 22, "Bi 6s": 10, "Cu 3d": 2, "the rest": 1}, "shares_of_the_lowest_empty_state_percent": {"Co 3d": 31, "O 2p": 30, "Cu 3d": 30, "the rest": 8}}, "ground_state": {"method": "r²SCAN+U", "program": "our DFT code", "energy_above_hull_meV_per_atom": 61, "magnetic_order": "none"}, "notes_on_the_results": {"notes": ["The remaining notes are on the crystal's structure and ground state.", "It has no moments but a trace, of 0.06 μB. Its two spins still fill differently shaped orbitals. That is a mixture of low and high spin, which this method can give near a spin crossover, and which may not be real."]}, "run_times": {"this_property": ["Our DFT code, r²SCAN+U single point with density of states (20 atoms, 6×6×6 k-mesh, 11×11×11 k-mesh for the density of states, spin-polarised): 2.2 min on 16 vCPUs (AMD EPYC)."]}}